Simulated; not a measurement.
{"formula": "ZnBeTe2", "space_group": "Pmc2_1", "property": "refractive index and optical absorption", "method": {"name": "r²SCAN+rVV10 by independent particles, moved to HSE06's gap, without excitons, local fields, phonons or spin–orbit coupling", "program": "dft", "known_error": "In our tests on 54 crystals with direct gaps over 1.2 eV, it missed the refractive index measured below the gap by 3% on average, while Abbe numbers were about a quarter too high, and absorption near the edge was often only half the measured."}, "notes": ["If p, d or f levels of Te form a band edge, spin–orbit coupling mixes them, which can brighten a weak or forbidden transition, though not one that parity forbids, and can shrink the spread between polarisations.", "The onsets share the error of HSE06's gap. In our tests on 150 semiconductors to which it gave 1 to 4 eV, HSE06 missed the measured gap by 0.3 eV on average, and was up to about 1 eV too narrow in ionic ones.", "The remaining notes are on the crystal's structure and ground state.", "The gap in r²SCAN+rVV10 is typically 20 to 30% too narrow, by our tests.", "With spin–orbit coupling a gap in r²SCAN+rVV10 is usually too narrow, so it needn't be nearer the real one than the gap without."], "caution": "Some of these results are doubtful; see the notes after them.", "values": {"refractive_index_at_long_wavelengths": 2.66, "electronic_permittivity": 7.1, "refractive_index_at_589_nm": 2.85, "refractive_index_at_589_nm_by_polarisation": {"along a": 2.83, "along b": 2.85, "along c": 2.88}, "birefringence_at_long_wavelengths": 0.041, "birefringence_at_589_nm": 0.05, "abbe_number": null, "onset_of_direct_absorption_at_1_per_μm_eV": 3.11, "onset_above_band_gap_eV": 0.67, "onset_of_direct_absorption_at_10_per_μm_eV": 3.9, "direct_absorption_at_589_nm_per_μm": 0, "efficiency_of_an_ideal_solar_cell_0.5_μm_thick_by_direct_absorption_percent": 3.5}, "structure": {"cell": {"a": 4.118, "b": 7.172, "c": 6.815}, "sites": [["Zn", "2a", 0, 0.1702, 0], ["Be", "2b", 0.5, 0.3381, 0.4963], ["Te", "2a", 0, 0.1796, 0.385], ["Te", "2b", 0.5, 0.3486, 0.8568]], "relaxed_in": "r²SCAN+rVV10", "starting_structure": "a calculated one from the Alexandria database"}, "ground_state": {"method": "r²SCAN+rVV10", "program": "dft", "energy_above_hull_meV_per_atom": 18, "magnetic_order": "none"}, "notes_on_the_results": {"notes": ["Every transition is moved up by 0.44 eV, which makes the least direct gap 2.75 eV, as in HSE06. The band gap in HSE06 is 2.44 eV, and without phonons nothing is absorbed between the two.", "The transition across r²SCAN+rVV10's least direct gap, at Γ, is weak: its Kane energy 2|p|²/m is 0.69 eV, as a mean over polarisations (2.1 along a, 0.00 along b and 0.00 along c). That is summed over the 2 transitions within about 0.03 eV of the lowest. The first transition at that point whose mean Kane energy is 1 eV or more lies 0.26 eV higher.", "Direct absorption that is under 1 per μm, but can still matter in a thick piece, begins at the least direct gap of 2.75 eV.", "Some polarisation reaches 1 per μm at 3.04 eV, and at 3.41 eV all of them do, a spread of 0.37 eV. By axis, it is first reached at 3.04 eV along a, 3.41 eV along b and 3.06 eV along c.", "Up to 10 eV, the mean ε₂, smoothed, has a peak of 17 at 5.0 eV.", "The mean index rises by 0.1568 from 656 to 486 nm, for an Abbe number of 11.8, which doesn't count, since the crystal absorbs at or near those wavelengths.", "Sunlight (AM1.5G) offers 6.9 mA/cm² above the band gap of 2.44 eV, of which a film 500 nm thick on a mirror, with no reflection at its front, absorbs 1.8 by direct transitions. With only the radiative loss of a perfect absorber with that gap, a film's efficiency would be 3.5%. With so indirect a gap a real film also absorbs with a phonon's help, as silicon does, and could be far more efficient.", "Spin–orbit coupling, which is left out, narrows the least direct gap by 0.29 eV, and may move the onsets by as much."]}, "run_times": {"this_property": ["HSE06 single point with band energies (8 atoms, 54 k-points, bands at 2 k-points): 18 s on 16 vCPUs (AMD EPYC).", "r²SCAN+rVV10 single point with independent-particle optics, 2 runs (8 atoms, 90 k-points): 22 s (1 k-point for the optics, 15 empty bands) and 4.6 min (38 empty bands) on 4 vCPUs (AMD EPYC).", "Together these used 25 vCPU-minutes."]}}